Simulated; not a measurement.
{"formula": "TiC", "space_group": "Fm-3m", "property": "relaxed structure and ground state", "method": {"name": "PBE", "program": "dft", "in_general": "The crystal is relaxed with density functional theory in a plane-wave PAW code, using PBE, a GGA functional, with spin. DFT starts from a learned potential's guess (PET-MAD or PET-OMat) where that lies near the starting structure, and from the starting structure too where the guess goes far. A few collinear magnetic orders are tried wherever a moment survives, and the relaxation keeps the starting symmetry unless such an order lowers it. All this is at 0 K, for perfectly ordered crystals, without zero-point energy, spin–orbit coupling, a Hubbard U or long-range dispersion forces."}, "structure": {"cell": {"a": 4.333}, "sites": [["Ti", "4a", 0, 0, 0], ["C", "4b", 0.5, 0.5, 0.5]], "relaxed_in": "PBE", "starting_structure": "a measured one from the Crystallography Open Database", "before_relaxation": {"space_group": "Fm-3m", "cell": {"a": 4.328}, "sites": [["Ti", "4a", 0, 0, 0], ["C", "4b", 0.5, 0.5, 0.5]]}}, "values": {"volume_Å3_per_atom": 10.17, "density_g_per_cm3": 4.89, "formation_energy_eV_per_atom": -0.831, "band_gap_eV": 0.0, "magnetic_order": "none"}, "measured": ["Measured at an unlisted temperature: a = 4.328 Å (Acta Chemica Scandinavica A 32, 89, 1978; COD 9012564). The relaxed volume is 0.3% larger."], "notes_on_the_results": {"notes": ["Relaxed TiC: space group Fm-3m, 2 atoms in the primitive cell, 10.17 Å³ per atom, 4.89 g/cm³", "Neighbours: Ti has 6 C at 2.17 Å and 12 Ti at 3.06 Å [TiC₆ octahedron]. C has 6 Ti at 2.17 Å.", "Formation energy: −0.831 eV per atom, from hcp Ti (space group P6_3/mmc) and graphite (space group P6_3/mmc).", "Magnetism: no moments. No lower state came from starting with parallel spins.", "Band gap (PBE): none, so it is a metal. Its electrons could fill whole bands, but these overlap the next by at least 1.10 eV. The density of states at the Fermi level, averaged over about 0.1 eV, is 0.14 per eV per atom."]}, "run_times": {"this_calculation": ["PBE single point, 4 runs (2 atoms): from 1 s (432 k-points, spin-polarised) to 2 s (14×14×14 k-mesh, spin-polarised, light settings) on 4 vCPUs (AMD EPYC), summing to 5 s.", "PBE relaxation, 2 runs (2 atoms): 2 s (16×16×16 k-mesh, 4 steps) and 3 s (22×22×22 k-mesh, 3 steps) on 4 vCPUs (AMD EPYC).", "PBE single point with band energies (2 atoms, 13×13×13 k-mesh, bands at 298 k-points): 1 s on 4 vCPUs (AMD EPYC).", "Together these used 44 vCPU-seconds."]}}